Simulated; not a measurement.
{"formula": "Ag5Au7", "space_group": "C2/m", "property": "Mössbauer parameters", "of": {"nucleus": "197Au"}, "method": {"name": "r²SCAN", "program": "dft", "known_error": "Those of linear gold(I) were 11 to 38% too small, and those of square-planar gold(III) up to 1.9 mm/s off, most of all where the measured one is near zero."}, "notes": ["Spin–orbit coupling is left out, which can move the gradients at and beside Au. In our tests it moved some heavy elements' by next to nothing, and Bi's in Bi₂Se₃ by over half.", "Where the asymmetry is near 1, the signs and Vzz's axis say little."], "caution": "Some of these results are doubtful; see the notes after them.", "structure": {"cell": {"a": 5.039, "b": 8.734, "c": 9.633, "beta": 99.74}, "sites": [["Ag", "2a", 0, 0, 0], ["Ag", "4h", 0, 0.1662, 0.5], ["Ag", "4i", 0.2491, 0, 0.7506], ["Au", "2d", 0, 0.5, 0.5], ["Au", "4g", 0, 0.3328, 0], ["Au", "8j", 0.248, 0.3336, 0.7484]], "relaxed_in": "r²SCAN", "starting_structure": "a calculated one from the Alexandria database"}, "values": {"sites": {"Au1": {"isomer_shift_mm_per_s": null, "quadrupole_splitting_mm_per_s": -0.82, "Vzz_1e21_V_per_m2": -7.36, "asymmetry": 0.55, "Vzz_axis": "at 30° to its shortest bond (to Au)"}, "Au2": {"isomer_shift_mm_per_s": null, "quadrupole_splitting_mm_per_s": -0.13}, "Au3": {"isomer_shift_mm_per_s": null, "quadrupole_splitting_mm_per_s": {"from": 0.39, "to": 0.41}, "Vzz_1e21_V_per_m2": {"from": 3.34, "to": 3.51}, "asymmetry": {"from": 0.81, "to": 0.84}}}}, "ground_state": {"method": "r²SCAN", "program": "dft", "energy_above_hull_meV_per_atom": 6, "magnetic_order": "none"}, "notes_on_the_results": {"notes": ["The parameters are for atoms at rest. Velocities are for the γ ray of 77.3 keV. The splitting has the sign of eQVzz, for the ground level's tabulated quadrupole moment Q of +547 mb (Stone, IAEA, INDC(NDS)-0833, 2021). A site's number counts its element's sites in the structure's order.", "At Au1 the isomer shift comes out as +0.67 mm/s.", "At Au2 the isomer shift comes out as +0.08 mm/s.", "At Au2, a coarser mesh of k-points changes the quadrupole splitting by 0.05 mm/s.", "So its gradient, in 10²¹ V/m², isn't given as a value: Vzz = −1.18 towards a neighbouring Au and η = 0.62.", "At Au3 the isomer shift comes out as +0.21 mm/s.", "At Au3, a coarser mesh of k-points changes the quadrupole splitting by 0.05 mm/s.", "By Löwdin's projections in the DFT code, Au1's d orbitals hold 9.80 electrons, and dxy + dx²−y² − (dxz + dyz)/2 − dz² is +0.02, with z along the axis of Vzz; Au2's d orbitals hold 9.79 electrons, and dxy + dx²−y² − (dxz + dyz)/2 − dz² is +0.01, with z along the axis of Vzz; Au3's d orbitals hold 9.79 electrons, and dxy + dx²−y² − (dxz + dyz)/2 − dz² is −0.01, with z along the axis of Vzz. These counts move charge from anions to cations, so they compare only between sites with like neighbours, and to about 0.03 electron. A positive imbalance makes Vzz more positive, but uneven p orbitals, which aren't counted, often outweigh it.", "The isomer shift is against a source in Pt, from the density at the nucleus by a straight line that is fitted to the measured shifts of 12 sites. It misses those by nearly a fifth of their range, so the shift isn't given as a value.", "The remaining notes are on the crystal's structure and ground state.", "The crystal's relaxation began in space group P-1 with 12 atoms in the primitive cell, and ended within 0.03 Å of the higher symmetry of space group C2/m."]}, "run_times": {"this_property": ["r²SCAN single point with electric field gradients (12 atoms, 1,014 k-points): 2.5 min on 16 vCPUs (Intel Xeon).", "r²SCAN single point with electric field gradients on a coarser k-mesh as a check (12 atoms, 500 k-points): 29 s on 16 vCPUs (Intel Xeon).", "r²SCAN single point (12 atoms, 500 k-points): 71 s on 16 vCPUs (Intel Xeon).", "Together these used 67 vCPU-minutes."]}}